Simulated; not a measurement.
{"material": "amorphous SiO₂/largely crystalline HfO₂ with an oxide layer of 75% Sc and 25% Ta", "family": "dipole layers between amorphous silica and largely crystalline hafnia", "design": {"dopant": "Ta", "codopant": "Sc", "share": 75}, "added_cations_1e14_per_cm2": {"Sc": 5.44, "Ta": 1.81}, "method": "Learned potentials made this structure. NEP89 quenched the two films, and PET-MAD relaxed them, and then, with every mass set to 25 u, melted the middle of the stack at 5000 K, held it at 3200 K for 4.5 ps, cooled it to 1400 K in 9 ps and then to 100 K, and relaxed it. r²SCAN at 500 eV (PAW, Γ point, dipole correction) then relaxed it for up to 12 steps, towards 0.12 eV/Å. Atoms tagged 0 stayed where the potentials put them, and those tagged 2 moved as one body. The undoped stacks' and crystalline oxides' values were calculated beforehand in the DFT code, with the same PAW files. A threshold shift is the vacuum step of a blank, which is the same stack with a layer of HfO₂, less this stack's.", "check_against_measurements": "This method missed its check: for six elements, differences between mean shifts were 0.32 V off, where 0.25 was allowed and predicting no change gives 0.44. That supports a large change's direction, and not its size. The other quantities are unchecked. Measured with Sc alone, in other stacks: −0.05 V for a whole film of its oxide, with fixed charge taken out (Adachi et al., ECS Transactions 11(4), 157, 2007).", "limits": "There is no silicon channel, gate metal or fixed charge, and the layer was put at the interface by hand. The potentials have no explicit long-range electrostatics. PET-MAD's energies favour large dipoles more than r²SCAN's do, so it probably exaggerates differences between layers. The slab's free faces can set its gap. The melt's height is fixed by an assumed volume for each oxide, which the added thickness mostly repeats.", "note": "This is one small glass. Its step scatters from glass to glass by 0.6 to 1.2 V, depending on the layer, so only the mean of many is a prediction. A state's shares are as the DFT code divides it among the atoms, and another division would give other shares.", "zero_of_the_shifts": "The blank only adds HfO₂ to HfO₂, which should shift nothing, yet its vacuum step lies 0.26 ± 0.05 V from that of the stack with no layer, for an unknown cause. So the zero of these shifts is unsure by about that much, and those from the blank were mostly more negative than the measured ones. This layer's mean shift is negative from the blank and positive from the stack with no layer, so the calculation doesn't show which way it moves a threshold.", "threshold_shift_of_all_cells_V": {"mean": -0.131, "standard_error": 0.081, "cells": 126, "mean_from_the_stack_with_no_layer": 0.129}, "r2SCAN": {"vacuum_step_hafnia_less_silica_eV": -2.475, "slab_gap_eV": 3.163, "highest_filled_state_shares": {"O": 0.95, "Si": 0.04, "Hf": 0.0, "Sc": 0.01, "Ta": 0.0}, "lowest_empty_state_shares": {"O": 0.38, "Si": 0.0, "Hf": 0.61, "Sc": 0.0, "Ta": 0.0}, "threshold_shift_V": 0.848, "largest_force_left_eV_per_angstrom": 0.087, "dopants": {"Sc": {"effective_coordination_number": 4.59, "oxygen_bond_angstrom": 2.042, "share_of_its_oxygens_on_Si": 0.38, "share_of_its_oxygens_on_Hf": 0.62}, "Ta": {"effective_coordination_number": 5.44, "oxygen_bond_angstrom": 1.982, "share_of_its_oxygens_on_Si": 0.25, "share_of_its_oxygens_on_Hf": 0.58}}, "Si_O_Si_bridges": 41, "oxygens_on_one_Si": 14, "O_O_bonds": 0}, "structure_from_the_learned_potentials": {"cell_angstrom": [10.5, 10.5, 29.0], "elements": "O O O Si O Si Si Si O O O O O O Si O Si Si O O O O O O Si O Si O O Si Si Si O Si O O O Si Si O O O O O O O O Si O O O Si O Si O O O O O O Si O Si O Si O Si O Si O Si O O O O O O O Hf O O O O O O Hf Hf Hf O Hf O Hf O O Hf O O O O O O O O O O Hf O O Hf O O O O Hf O Hf Hf O O O O Hf O Hf O O Hf O O O Hf Hf O O Hf Hf Hf Hf O Hf Hf O O Hf O O Sc O Sc Sc O O O O O O Sc O O Sc O Ta Ta O O Sc", "tags": "1010001111111110011110001100010101011111001110111010111000000010011100001121121121221222111112221212112112221122111122222121122111112122222122211111111111111111111111", "positions_angstrom": [[5.734, 7.351, 11.607], [4.009, 0.845, 5.848], [2.049, 1.976, 14.926], [4.506, 9.771, 5.963], [3.148, 3.468, 6.315], [2.521, 4.906, 6.912], [2.866, 4.962, 9.854], [9.141, 2.968, 9.372], [5.27, 9.906, 12.32], [9.726, 4.912, 11.886], [2.826, 10.254, 16.175], [9.617, 7.546, 13.079], [1.32, 4.873, 10.402], [7.792, 6.548, 10.256], [1.325, 3.368, 14.516], [4.399, 2.02, 8.208], [7.486, 9.611, 6.154], [4.237, 2.209, 9.818], [10.048, 2.228, 18.301], [3.678, 0.893, 10.572], [7.257, 8.565, 13.383], [7.993, 0.663, 6.013], [10.472, 0.589, 6.397], [8.596, 8.468, 5.74], [5.721, 8.414, 12.835], [5.76, 5.034, 10.203], [9.773, 7.464, 6.296], [3.448, 8.718, 5.252], [9.188, 4.302, 8.425], [4.559, 10.074, 10.878], [3.411, 1.947, 6.91], [6.497, 3.738, 10.86], [0.634, 7.739, 5.406], [2.817, 0.57, 14.716], [2.069, 1.305, 7.569], [3.524, 8.878, 10.697], [7.551, 8.532, 15.785], [5.832, 4.511, 13.748], [0.411, 3.962, 11.451], [7.924, 3.298, 10.338], [2.666, 6.396, 6.204], [0.243, 10.16, 8.793], [9.742, 8.495, 10.459], [3.35, 3.477, 10.249], [1.155, 3.49, 12.889], [9.349, 5.873, 6.223], [5.772, 9.938, 9.811], [2.48, 7.689, 10.772], [1.532, 7.784, 9.48], [8.902, 1.745, 8.291], [5.658, 2.421, 10.516], [9.834, 4.478, 6.937], [3.334, 6.299, 10.659], [5.539, 1.748, 15.263], [10.395, 2.767, 10.416], [1.863, 9.152, 7.092], [10.144, 7.732, 7.873], [6.03, 9.548, 5.381], [9.42, 3.087, 6.131], [0.948, 4.583, 7.086], [9.185, 1.55, 6.691], [3.348, 5.159, 8.269], [6.216, 6.618, 10.228], [7.209, 9.273, 7.717], [2.166, 7.961, 5.977], [6.972, 1.159, 14.815], [0.127, 8.581, 9.17], [8.795, 0.161, 16.465], [1.078, 0.036, 7.453], [4.611, 9.432, 7.561], [5.838, 8.989, 8.515], [5.655, 7.423, 8.904], [5.115, 1.481, 16.86], [4.702, 7.937, 13.972], [1.598, 4.264, 23.696], [4.985, 4.13, 17.315], [9.098, 5.544, 19.116], [4.037, 0.755, 23.746], [8.709, 2.06, 19.81], [2.84, 5.953, 18.898], [1.633, 2.517, 21.739], [2.81, 8.723, 18.418], [1.597, 0.764, 23.692], [6.85, 7.758, 23.697], [0.495, 6.66, 17.395], [5.475, 4.258, 22.223], [0.226, 4.261, 22.22], [8.143, 6.007, 23.32], [4.385, 5.09, 13.536], [7.328, 6.226, 19.621], [3.204, 3.11, 18.701], [6.597, 9.538, 19.6], [8.359, 3.947, 16.62], [4.04, 4.257, 23.747], [5.474, 0.756, 22.224], [9.288, 0.76, 23.748], [1.023, 4.263, 17.788], [1.635, 9.509, 21.738], [6.136, 6.275, 18.028], [9.29, 4.259, 23.746], [6.595, 3.939, 12.472], [0.217, 0.868, 20.185], [9.606, 2.512, 21.93], [5.283, 0.783, 19.638], [2.025, 10.153, 13.674], [8.141, 9.507, 23.322], [9.611, 9.512, 21.933], [4.358, 2.507, 21.933], [1.215, 9.61, 19.553], [0.41, 4.068, 20.206], [6.885, 6.01, 21.737], [9.609, 6.009, 21.927], [3.727, 6.551, 16.555], [2.998, 4.673, 17.234], [5.564, 7.713, 20.126], [1.37, 2.514, 19.308], [8.14, 2.509, 23.323], [4.36, 9.506, 21.93], [6.886, 9.503, 21.739], [6.849, 4.261, 23.693], [1.599, 7.758, 23.69], [3.955, 0.075, 17.855], [1.636, 6.006, 21.734], [8.164, 10.078, 14.611], [0.468, 7.764, 20.106], [4.36, 6.007, 21.93], [0.224, 0.762, 22.223], [0.247, 9.411, 17.882], [2.445, 0.7, 19.036], [5.797, 4.401, 20.09], [4.355, 7.281, 18.398], [5.356, 2.902, 18.897], [9.291, 7.757, 23.743], [8.126, 0.281, 19.65], [0.227, 7.758, 22.218], [5.478, 7.756, 22.223], [2.891, 6.006, 23.319], [2.89, 2.508, 23.322], [4.04, 7.756, 23.747], [0.706, 5.905, 19.348], [2.891, 9.505, 23.321], [6.883, 2.507, 21.74], [6.847, 0.758, 23.693], [8.384, 7.042, 14.613], [7.952, 8.131, 19.046], [10.091, 8.496, 15.413], [8.945, 8.642, 17.24], [2.214, 4.559, 15.285], [3.457, 6.568, 14.466], [6.689, 5.009, 16.52], [1.814, 7.723, 14.748], [6.825, 5.627, 14.527], [1.572, 7.834, 12.117], [5.344, 9.133, 17.97], [10.45, 3.247, 15.453], [9.829, 10.228, 13.53], [9.13, 2.076, 16.556], [10.014, 5.692, 14.814], [8.46, 6.41, 16.626], [9.404, 6.735, 11.226], [4.354, 1.044, 14.415], [9.962, 5.1, 16.513], [0.602, 8.755, 13.565], [5.769, 3.37, 14.976], [7.319, 2.657, 18.584], [1.444, 8.338, 16.599]]}, "structure_after_r2SCAN": {"cell_angstrom": [10.5, 10.5, 29.0], "elements": "O O O Si O Si Si Si O O O O O O Si O Si Si O O O O O O Si O Si O O Si Si Si O Si O O O Si Si O O O O O O O O Si O O O Si O Si O O O O O O Si O Si O Si O Si O Si O Si O O O O O O O Hf O O O O O O Hf Hf Hf O Hf O Hf O O Hf O O O O O O O O O O Hf O O Hf O O O O Hf O Hf Hf O O O O Hf O Hf O O Hf O O O Hf Hf O O Hf Hf Hf Hf O Hf Hf O O Hf O O Sc O Sc Sc O O O O O O Sc O O Sc O Ta Ta O O Sc", "tags": "1010001111111110011110001100010101011111001110111010111000000010011100001121121121221222111112221212112112221122111122222121122111112122222122211111111111111111111111", "positions_angstrom": [[5.704, 7.239, 11.559], [4.009, 0.845, 5.848], [1.97, 1.803, 14.852], [4.506, 9.771, 5.963], [3.148, 3.468, 6.315], [2.521, 4.906, 6.912], [2.845, 4.927, 9.836], [9.15, 2.952, 9.351], [5.282, 9.827, 12.311], [9.702, 4.795, 11.875], [2.761, 10.08, 16.041], [9.573, 7.385, 12.959], [1.288, 4.871, 10.387], [7.829, 6.544, 10.234], [1.282, 3.204, 14.424], [4.399, 2.02, 8.208], [7.486, 9.611, 6.154], [4.214, 2.176, 9.812], [9.914, 2.085, 18.135], [3.668, 0.858, 10.579], [7.231, 8.415, 13.291], [7.993, 0.663, 6.013], [10.472, 0.589, 6.397], [8.596, 8.468, 5.74], [5.686, 8.303, 12.768], [5.808, 4.989, 10.115], [9.773, 7.464, 6.296], [3.448, 8.718, 5.252], [9.188, 4.302, 8.425], [4.546, 10.037, 10.884], [3.411, 1.947, 6.91], [6.503, 3.691, 10.803], [0.634, 7.739, 5.406], [2.744, 0.407, 14.591], [2.069, 1.305, 7.569], [3.511, 8.835, 10.75], [7.489, 8.388, 15.67], [5.747, 4.412, 13.652], [0.404, 3.886, 11.409], [7.935, 3.234, 10.324], [2.666, 6.396, 6.204], [0.243, 10.16, 8.793], [9.837, 8.463, 10.491], [3.306, 3.437, 10.234], [1.16, 3.351, 12.805], [9.349, 5.873, 6.223], [5.758, 9.921, 9.819], [2.485, 7.629, 10.737], [1.575, 7.774, 9.422], [8.902, 1.745, 8.291], [5.639, 2.385, 10.494], [9.834, 4.478, 6.937], [3.341, 6.246, 10.639], [5.435, 1.637, 15.158], [10.424, 2.715, 10.35], [1.863, 9.152, 7.092], [10.144, 7.732, 7.873], [6.03, 9.548, 5.381], [9.42, 3.087, 6.131], [0.948, 4.583, 7.086], [9.185, 1.55, 6.691], [3.348, 5.159, 8.269], [6.25, 6.573, 10.175], [7.209, 9.273, 7.717], [2.166, 7.961, 5.977], [6.902, 1.075, 14.775], [0.161, 8.58, 9.159], [8.739, -0.007, 16.334], [1.078, 0.036, 7.453], [4.611, 9.432, 7.561], [5.838, 8.989, 8.515], [5.655, 7.423, 8.904], [4.996, 1.352, 16.744], [4.667, 7.82, 13.905], [1.478, 4.115, 23.564], [4.899, 3.994, 17.216], [8.978, 5.392, 19.012], [3.917, 0.606, 23.614], [8.599, 1.92, 19.654], [2.74, 5.819, 18.775], [1.513, 2.368, 21.608], [2.715, 8.584, 18.309], [1.477, 0.615, 23.561], [6.73, 7.609, 23.565], [0.388, 6.51, 17.287], [5.355, 4.109, 22.091], [0.106, 4.111, 22.089], [8.023, 5.858, 23.189], [4.302, 4.978, 13.398], [7.222, 6.097, 19.5], [3.089, 2.966, 18.569], [6.481, 9.386, 19.464], [8.268, 3.782, 16.448], [3.92, 4.108, 23.615], [5.354, 0.607, 22.092], [9.168, 0.61, 23.617], [0.93, 4.11, 17.659], [1.515, 9.359, 21.607], [6.046, 6.125, 17.915], [9.17, 4.11, 23.614], [6.582, 3.879, 12.413], [0.101, 0.726, 20.048], [9.486, 2.362, 21.799], [5.156, 0.628, 19.525], [1.96, 10.01, 13.532], [8.021, 9.357, 23.19], [9.491, 9.363, 21.801], [4.238, 2.357, 21.801], [1.116, 9.469, 19.414], [0.31, 3.919, 20.076], [6.765, 5.86, 21.606], [9.489, 5.86, 21.795], [3.638, 6.408, 16.425], [2.917, 4.526, 17.117], [5.445, 7.568, 20.003], [1.245, 2.372, 19.145], [8.02, 2.36, 23.192], [4.24, 9.356, 21.799], [6.766, 9.354, 21.608], [6.729, 4.112, 23.562], [1.479, 7.608, 23.558], [3.852, -0.073, 17.725], [1.516, 5.856, 21.602], [8.042, 9.957, 14.497], [0.358, 7.618, 19.98], [4.24, 5.857, 21.798], [0.104, 0.613, 22.091], [0.166, 9.268, 17.755], [2.322, 0.566, 18.877], [5.654, 4.252, 19.98], [4.263, 7.129, 18.254], [5.228, 2.756, 18.786], [9.171, 7.608, 23.611], [7.988, 0.153, 19.506], [0.106, 7.609, 22.086], [5.358, 7.607, 22.092], [2.77, 5.857, 23.187], [2.77, 2.359, 23.19], [3.92, 7.607, 23.615], [0.601, 5.762, 19.218], [2.771, 9.356, 23.189], [6.763, 2.358, 21.609], [6.726, 0.608, 23.562], [8.321, 6.901, 14.486], [7.84, 7.987, 18.928], [10.033, 8.298, 15.314], [8.879, 8.476, 17.11], [2.153, 4.394, 15.184], [3.382, 6.46, 14.317], [6.611, 4.859, 16.413], [1.754, 7.606, 14.652], [6.724, 5.514, 14.452], [1.549, 7.657, 12.064], [5.242, 8.981, 17.84], [10.387, 3.093, 15.325], [9.741, 10.082, 13.488], [9.034, 1.917, 16.368], [9.963, 5.546, 14.695], [8.376, 6.242, 16.5], [9.53, 6.602, 11.072], [4.276, 0.912, 14.293], [9.877, 4.936, 16.373], [0.514, 8.611, 13.467], [5.637, 3.253, 14.857], [7.195, 2.542, 18.47], [1.379, 8.169, 16.495]]}, "run_times": ["melt and quench of 2 cells with the learned potential PET-MAD, 64 runs (166 atoms): 2,144 to 5,477 s each on 4 vCPUs (AMD EPYC, Intel Xeon).", "r²SCAN relaxation, 127 runs (166 atoms): 121 to 1,001 s each on 16 vCPUs (AMD EPYC, Intel Xeon).", "HSE06 single point, 4 runs (166 atoms): 422 to 528 s each on 16 vCPUs (AMD EPYC)."]}